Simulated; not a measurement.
{"formula": "Cu3NbSeS3", "space_group": "R3m", "property": "lattice thermal conductivity", "of": {"temperature_K": 300}, "method": {"name": "the phonons' Boltzmann equation with three-phonon, four-phonon and isotope scattering, and wave-like tunnelling between branches, on forces from r²SCAN", "program": "The DFT code, phono3py 4.13 and FourPhonon 1.3, with our own scripts for the force constants", "known_error": "In our test of r²SCAN near 300 K on 44 crystals that are bonded in three dimensions, it lay typically 13% above single crystals' measured values and 50% above polycrystals', and one in ten was off by a factor of 2."}, "notes": ["Se and S are ordered here on sites with like surroundings, over which a real sample may mix them at random. The conductivity is the ordered model's. Scattering by disorder is left out, so the disordered alloy's may be several times lower, above all where it mixes unlike masses.", "The conductivity is a mean over directions, for the perfect lattice as it is at 0 K, whether or not that survives to this temperature.", "The force constants were fitted to the forces in 170 randomly displaced supercells, with Born charges found by perturbation theory with r²SCAN.", "The strongest bonds set the cubic forces' share, which says little of a loosely held atom.", "The carriers' medians are weighted by the heat that each mode carries, and that of the free path needn't be the product of the other two. These medians follow whichever modes still carry the heat, so more scattering can raise them.", "Branches are counted from the lowest at each wavevector.", "The phonons' mesh has 1,701 wavevectors, and a listed mode's share of the heat is that of all its equivalent wavevectors together. The modes nearest Γ also stand for the longer waves that the mesh misses, so their shares, and those of the lowest frequencies, depend on the mesh.", "Tunnelling between branches is in the conductivity, and is left out of the shares of the heat and of the medians.", "Wavevectors q are in the reciprocal axes of the conventional cell.", "The remaining notes are on the crystal's structure and ground state.", "r²SCAN puts Cu's and Ag's filled d levels too high, so such a compound's gap is typically 0.6 to 1.1 eV too narrow, and can close."], "structure": {"cell": {"a": 7.885, "c": 9.412}, "sites": [["Cu", "9b", 0.1637, 0.8363, 0], ["Nb", "3a", 0, 0, 0.1705], ["Se", "3a", 0, 0, 0.4296], ["S", "9b", 0.1743, 0.8257, 0.7528]], "relaxed_in": "r²SCAN", "starting_structure": "a calculated one from the Open Quantum Materials Database"}, "values": {"conductivity_W_per_m_K": 4.7, "conductivity_by_axis_W_per_m_K": {"a": 4.5, "b": 4.5, "c": 5.1}, "isotopically_pure_conductivity_W_per_m_K": 4.8, "conductivity_in_100_nm_grains_W_per_m_K": 2.6, "conductivity_by_axis_within_one_100_nm_grain_W_per_m_K": {"a": 2.5, "b": 2.5, "c": 2.7}, "frequency_below_which_heat_is_carried_in_100_nm_grains_cm-1": {"50%": 47, "90%": 73}, "percent_of_heat_by_the_lowest_three_branches_in_100_nm_grains": 91, "lattice_thermal_diffusivity_mm2_per_s": 2.6, "isochoric_heat_capacity_MJ_per_m3_K": 1.79, "heat_carriers": {"median_free_path_nm": 79, "median_speed_km_per_s": 2.3, "median_lifetime_ps": 32, "percent_of_heat_capacity_that_carries_half_the_heat": 0.72}, "frequency_below_which_heat_is_carried_cm-1": {"50%": 39, "90%": 64}, "percent_of_heat_by_frequency_cm-1": {"0 to 20": 11, "20 to 30": 22, "30 to 40": 18, "40 to 50": 21, "50 to 60": 15, "60 to 70": 6, "70 to 80": 3, "over 80": 4}, "percent_of_heat_by_branch": {"1": 30, "2": 33, "3": 32, "4": 3, "5": 1, "6": 0, "7 to 24": 1}, "modes_that_carry_the_most_heat": [{"branch": 3, "at": "q = (1/9, 0, 0)", "equivalent_wavevectors": 6, "frequency_cm-1": 22, "speed_km_per_s": 4.1, "lifetime_ps": 110, "percent_of_heat": 6.4}, {"branch": 3, "at": "q = (0, 0, 1/7)", "equivalent_wavevectors": 2, "frequency_cm-1": 20, "speed_km_per_s": 3.9, "lifetime_ps": 190, "percent_of_heat": 3.3}, {"branch": 2, "at": "q = (1/9, 0, 0)", "equivalent_wavevectors": 6, "frequency_cm-1": 15, "speed_km_per_s": 2.8, "lifetime_ps": 110, "percent_of_heat": 3.0}, {"branch": 3, "at": "q = (1/9, 0, 1/7)", "equivalent_wavevectors": 6, "frequency_cm-1": 33, "speed_km_per_s": 4.2, "lifetime_ps": 45, "percent_of_heat": 2.3}, {"branch": 3, "at": "q = (1/9, 1/9, 1/7)", "equivalent_wavevectors": 12, "frequency_cm-1": 44, "speed_km_per_s": 3.8, "lifetime_ps": 29, "percent_of_heat": 2.0}, {"branch": 2, "at": "q = (0, 1/9, 1/7)", "equivalent_wavevectors": 6, "frequency_cm-1": 21, "speed_km_per_s": 2.8, "lifetime_ps": 82, "percent_of_heat": 1.9}, {"branch": 1, "at": "q = (1/9, 0, 0)", "equivalent_wavevectors": 6, "frequency_cm-1": 13, "speed_km_per_s": 2.5, "lifetime_ps": 85, "percent_of_heat": 1.8}, {"branch": 1, "at": "q = (1/9, 1/9, 1/7)", "equivalent_wavevectors": 12, "frequency_cm-1": 24, "speed_km_per_s": 2.3, "lifetime_ps": 72, "percent_of_heat": 1.8}], "heat_capacity_weighted_anharmonic_linewidth_percent_of_frequency": 2.3, "cubic_forces_at_classical_thermal_displacements_percent_of_harmonic": 19, "four_phonon_percent_of_heat_carrying_phonons_scattering": 9, "tunnelling_percent_of_conductivity": 2}, "ground_state": {"method": "r²SCAN", "program": "dft", "energy_above_hull_meV_per_atom": 0, "magnetic_order": "none"}, "notes_on_the_results": {"notes": ["The conductivity would be 10% higher without four-phonon scattering, and unchanged in the relaxation-time approximation.", "Our own correction for the longest sound waves, which phono3py's mesh samples poorly, gives 12% of the conductivity.", "The grains' walls are taken to scatter every phonon. The conductivity in grains includes 0.09 W/(m K) of tunnelling, which was calculated again with the walls' scattering added to the modes' widths. The values by axis within one grain include tunnelling.", "By the fitted force constants, the lowest optical mode at Γ is 85 cm⁻¹, with 80% of its kinetic energy on Cu and 12% on Se; and the lowest mode of the waves that double the cell, at q = (0, 1/2, 1), is 44 cm⁻¹, with 66% of its kinetic energy on Cu, 17% on Se and 17% on S. A mode can be low because its atoms are heavy, so these shares needn't show which atom is held most loosely.", "A separate calculation of its harmonic spectrum, by frozen waves, found no imaginary mode at its own wavevectors."]}, "run_times": {"this_property": ["Drawing of randomly displaced supercells: 2 s on 4 vCPUs (AMD EPYC).", "r²SCAN single point, 58 runs: from 7 s (40 atoms, 9 k-points) to 18 s (32 atoms, 18 k-points) on 16 vCPUs (AMD EPYC), summing to 11 min.", "r²SCAN single point, 116 runs: from 12 s (24 atoms, 2×2×2 k-mesh) to 33 s (40 atoms, 2×2×2 k-mesh) on 4 vCPUs (AMD EPYC), summing to 44 min.", "r²SCAN DFPT permittivity and Born charges with their ground state (8 atoms, 108 k-points, further k-points of its own for the field's response): 18 s on 16 vCPUs (AMD EPYC).", "phono3py and FourPhonon, phonon Boltzmann transport with three-phonon scattering and randomly sampled four-phonon processes, after a fit of force constants to given forces (8 atoms, 1,701 three-phonon q-points): 3.1 min on 16 vCPUs (AMD EPYC).", "Together these used 6.8 vCPU-hours."]}}